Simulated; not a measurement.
{"formula": "ZrTiRh2Sb2", "space_group": "Pm", "property": "relaxed structure and formation energy", "method": {"name": "r²SCAN", "program": "dft", "known_error": "On compounds other than oxides and halides in our tests, it missed measured formation enthalpies by 0.06 eV per atom and volumes by 1.6% on average. Its competing phases and elements may have used any of our builds. Put on one zero, their energies agreed within 0.13 meV per atom in nine of ten, but about one magnetic run in fifty ended in another state."}, "notes": ["A learned potential took the relaxation's first steps, and DFT finished it. No distortion of lower symmetry was looked for, except any that an order of spins or orbitals brings, so the crystal may be unstable against one.", "The values with spin–orbit coupling rest on a further run, with no atom moved. All the others leave it out.", "The hull is built from a list of measured and predicted phases of these elements, in the same method. Most of those were relaxed by a learned potential and then loosely by DFT, which in a few left the potential's cell as it was.", "In our tests the cohesive energies of 22 transition metals missed by 0.4 eV per atom on average, and a compound carries its elements' errors in proportion.", "A label such as Zr1 counts that element's sites, in the structure's order.", "Our list of phases has no other structure of this formula, so none was compared."], "caution": "Some of these results are doubtful; see the notes after them.", "structure": {"cell": {"a": 8.773, "b": 4.389, "c": 13.158, "beta": 109.46}, "sites": [["Zr", "1a", 0, 0, 0], ["Zr", "1a", 0.2509, 0, 0.4986], ["Zr", "1a", 0.5016, 0, 0.0001], ["Zr", "1b", 0.1245, 0.5, 0.7484], ["Ti", "1a", 0.7478, 0, 0.4965], ["Ti", "1b", 0.3767, 0.5, 0.2501], ["Ti", "1b", 0.6246, 0.5, 0.7463], ["Ti", "1b", 0.8748, 0.5, 0.2502], ["Rh", "1a", 0.1868, 0, 0.8744], ["Rh", "1a", 0.4409, 0, 0.3716], ["Rh", "1a", 0.687, 0, 0.8698], ["Rh", "1a", 0.9325, 0, 0.3728], ["Rh", "1b", 0.0641, 0.5, 0.13], ["Rh", "1b", 0.3191, 0.5, 0.6247], ["Rh", "1b", 0.567, 0.5, 0.1293], ["Rh", "1b", 0.8062, 0.5, 0.6197], ["Sb", "1a", 0.1258, 0, 0.2513], ["Sb", "1a", 0.3787, 0, 0.7489], ["Sb", "1a", 0.6266, 0, 0.2507], ["Sb", "1a", 0.8691, 0, 0.744], ["Sb", "1b", 0.2523, 0.5, 0.0038], ["Sb", "1b", 0.502, 0.5, 0.4955], ["Sb", "1b", 0.7505, 0.5, 0.9988], ["Sb", "1b", 0.9952, 0.5, 0.4967]], "relaxed_in": "r²SCAN", "before_relaxation": {"source": "a calculated one from the Open Quantum Materials Database", "space_group": "Pm", "cell": {"a": 8.808, "b": 4.406, "c": 13.212, "beta": 109.46}, "sites": [["Zr", "1a", 0, 0, 0], ["Zr", "1a", 0.2506, 0, 0.4984], ["Zr", "1a", 0.5014, 0, 0.0002], ["Zr", "1b", 0.1243, 0.5, 0.748], ["Ti", "1a", 0.7479, 0, 0.4968], ["Ti", "1b", 0.3768, 0.5, 0.2503], ["Ti", "1b", 0.6245, 0.5, 0.7467], ["Ti", "1b", 0.8747, 0.5, 0.25], ["Rh", "1a", 0.1867, 0, 0.8742], ["Rh", "1a", 0.4411, 0, 0.3718], ["Rh", "1a", 0.6868, 0, 0.8699], ["Rh", "1a", 0.9324, 0, 0.3725], ["Rh", "1b", 0.0643, 0.5, 0.13], ["Rh", "1b", 0.319, 0.5, 0.6246], ["Rh", "1b", 0.5669, 0.5, 0.1296], ["Rh", "1b", 0.8061, 0.5, 0.6199], ["Sb", "1a", 0.1261, 0, 0.2512], ["Sb", "1a", 0.3786, 0, 0.7488], ["Sb", "1a", 0.6264, 0, 0.2509], ["Sb", "1a", 0.8689, 0, 0.7442], ["Sb", "1b", 0.2523, 0.5, 0.0036], ["Sb", "1b", 0.5021, 0.5, 0.4957], ["Sb", "1b", 0.7505, 0.5, 0.999], ["Sb", "1b", 0.9947, 0.5, 0.4964]]}}, "values": {"formation_energy_eV_per_atom": -1.028, "energy_above_hull_meV_per_atom": 12, "cohesive_energy_eV_per_atom": 5.42, "band_gap_eV": 1.06, "gap_is_direct": false, "least_direct_gap_eV": 1.14, "density_g_per_cm3": 8.18, "volume_Å3_per_atom": 19.9, "magnetic_order": "none", "formation_energy_with_spin_orbit_eV_per_atom": -1.024, "band_gap_with_spin_orbit_eV": 1.02, "least_direct_gap_with_spin_orbit_eV": 1.1, "dimensions_of_bonding": 3, "is_polar": true, "nearest_neighbours_Å": {"Rh–Sb": 2.62, "Ti–Rh": 2.62, "Zr–Rh": 2.69}, "neighbours": {"Zr1, Zr2, Zr3 and Zr4": "4 Rh at 2.69 to 2.74 Å and 6 Sb at 3.07 to 3.18 Å", "Ti1, Ti2, Ti3 and Ti4": "4 Rh at 2.62 to 2.68 Å and 6 Sb at 3.04 to 3.13 Å", "Rh1": "4 Zr (3 at 2.69 and 1 at 2.71 Å) and 4 Sb (3 at 2.72 and 1 at 2.74 Å)", "Rh2, Rh4 and Rh8": "4 Sb at 2.62 to 2.69 Å, 3 Ti at 2.65 to 2.67 Å and 1 Zr at 2.73 to 2.74 Å", "Rh3, Rh5 and Rh7": "4 Sb at 2.64 to 2.72 Å, 2 Ti at 2.64 to 2.68 Å and 2 Zr at 2.71 to 2.73 Å", "Rh6": "1 Ti at 2.62 Å, 4 Sb (2 at 2.68, 1 at 2.70 and 1 at 2.78 Å) and 3 Zr (2 at 2.70 and 1 at 2.72 Å)", "Sb1 and Sb6": "4 Rh at 2.62 to 2.70 Å, 2 Zr at 3.07 to 3.12 Å and 4 Ti at 3.04 to 3.11 Å", "Sb2": "4 Rh (1 at 2.64, 2 at 2.68 and 1 at 2.72 Å), 2 Ti at 3.08 Å and 4 Zr (1 at 3.11, 1 at 3.12 and 2 at 3.13 Å)", "Sb3": "4 Rh (2 at 2.63 and 2 at 2.66 Å), 5 Ti (1 at 3.05, 2 at 3.09 and 2 at 3.10 Å) and 1 Zr at 3.11 Å", "Sb4 and Sb8": "4 Rh at 2.66 to 2.78 Å, 3 Ti at 3.06 to 3.09 Å and 3 Zr at 3.12 to 3.18 Å", "Sb5": "4 Rh (2 at 2.70 and 2 at 2.72 Å), 1 Ti at 3.06 Å and 5 Zr (4 at 3.11 and 1 at 3.17 Å)", "Sb7": "4 Rh at 2.72 Å, 4 Zr at 3.10 Å and 2 Ti at 3.12 and 3.13 Å"}, "lowest_mixture_of_other_formulas": [{"formula": "TiRhSb", "space_group": "F-43m", "share_of_atoms": 0.5, "formation_energy_eV_per_atom": -0.941, "structure_is_by_analogy": true}, {"formula": "ZrRhSb", "space_group": "F-43m", "share_of_atoms": 0.5, "formation_energy_eV_per_atom": -1.138, "structure_is_from": "the Materials Project"}], "energy_above_that_mixture_meV_per_atom": 12}, "notes_on_the_results": {"notes": ["The formation energy is relative to ω-Zr (lower in r²SCAN than its usual form), ω-Ti (lower in r²SCAN than its usual form), fcc Rh and rhombohedral Sb.", "No moments survive from a start with parallel spins.", "The band gap is indirect, from Γ to the zone-boundary point k = (0, 0.5, 0.5). The least direct gap lies at Γ. Here k is in the reciprocal axes of the conventional cell.", "Without spin–orbit coupling, a narrow gap in r²SCAN of a compound of Sb, Te, Hg or Tl can be too wide as well as too narrow."]}, "run_times": {"relaxation_and_ground_state": ["The learned potential PET-MAD, first guess at the structure, which DFT may not use (24 atoms): 11 s on 4 vCPUs (Intel Xeon).", "r²SCAN single point, 2 runs (24 atoms, 18 k-points): 32 s and 73 s (spin-polarised) on 4 vCPUs (AMD EPYC).", "r²SCAN single point (24 atoms, 72 k-points): 24 s on 16 vCPUs (AMD EPYC).", "r²SCAN relaxation (24 atoms, 18 k-points, 4 steps): 16 s on 16 vCPUs (AMD EPYC).", "r²SCAN single point with band energies, 2 runs (24 atoms, 18 k-points): 19 s (bands at 21 k-points) and 38 s (bands at 72 k-points) on 16 vCPUs (AMD EPYC).", "r²SCAN+SOC single point with band energies (24 atoms, 18 k-points, bands at 12 k-points): 58 s on 16 vCPUs (AMD EPYC).", "Together these used 49 vCPU-minutes."]}}